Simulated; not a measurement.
{"formula": "Fe2MnGa", "space_group": "I4/mmm", "property": "optical response and colour of a metal", "method": {"name": "r²SCAN", "program": "dft", "known_error": "In our tests on 21 metals, its reflectance near 633 nm missed the measured one by 4 percentage points in the median, but by 19 to 28 in copper, TiN and AuAl₂, and in an earlier test by 38 in VN."}, "notes": ["The spectrum is that of independent particles, without local fields or spin–orbit coupling. The free electrons' damping isn't calculated, but taken as 0.1 eV. The transitions between bands are smeared by 0.1 eV, and their lifetimes, which would smooth peaks and dips, are left out.", "A reflectance is a flat surface's at normal incidence, and the colour is that of its mirror reflection in daylight. They and ε are means over polarisations. The film is free-standing and has that mean ε, and the sunlight is AM1.5G. The sphere is far smaller than the wavelength, and a value for a range is a mean over photon energy.", "These are the figures of the magnetic order that is given, and can change much with that order. The plasma energy and colour can be far off if the moments are false.", "The lowest plasmon is taken as the first energy at which ε₁ rises through zero with an ε₂ under 2, or under 5 if that zero is sharp. The strongest peak of energy loss can lie far higher. Over 8 eV ε₁ often grazes zero, so the plasmon can be many eV wide, and another zero could have counted. Its energy hasn't been tested against measurement.", "The remaining notes are on the crystal's structure and ground state.", "r²SCAN puts the magnetic metals Cr, Fe and Co too low in energy beside many of their compounds, so one that has been made can seem unstable, most of all where that element is among its competing phases.", "A non-collinear magnetic order, of which none was calculated, may be lower.", "r²SCAN can give a metal moments that are too large, or that the real one lacks, and can choose the wrong order."], "caution": "The crystal's structure or ground state is in some doubt; see the notes after the results.", "structure": {"cell": {"a": 3.638, "c": 7.932}, "sites": [["Fe", "4d", 0, 0.5, 0.25], ["Mn", "2a", 0, 0, 0], ["Ga", "2b", 0, 0, 0.5]], "relaxed_in": "r²SCAN", "starting_structure": "a calculated one from the Materials Project"}, "values": {"unscreened_plasma_energy_of_free_electrons_eV": 6.11, "least_unscreened_plasma_energy_over_polarisations_eV": 6.02, "polarisation_of_plasmon_and_onset": "none, as they are those of the mean ε", "lowest_plasmon_eV": 17.33, "interband_onset_eV": null, "reflectance_percent": {"450 nm": 48, "550 nm": 51, "633 nm": 60, "650 nm": 61}, "permittivity_at_633_nm": {"ε1": -7.0, "ε2": 16}, "interband_ε2": {"0.5 eV": 41, "0.75 eV": 38, "1 eV": 25, "1.25 eV": 22, "1.5 eV": 21, "2 eV": 15, "3 eV": 12, "5 eV": 6.7}, "plasmonic_quality_−ε1/ε2_at_633_nm": 0.44, "colour_CIELAB": {"L*": 78, "a*": 4, "b*": 5, "C*": 7}, "sunlight_absorbed_by_an_opaque_piece_percent": 36, "daylight_through_a_10_nm_film_percent": 31, "width_of_hyperbolic_range_eV": 0.0, "absorption_of_a_small_sphere_in_water_um2_per_um3": {"400 to 700 nm": 19, "700 to 1350 nm": 5.5}, "mean_interband_ε2_from_800_to_2500_nm": 29}, "ground_state": {"method": "r²SCAN", "program": "dft", "energy_above_hull_meV_per_atom": 88, "magnetic_order": "ferromagnetic", "kind_of_order_is_decided_in_this_method": false}, "notes_on_the_results": {"notes": ["The free electrons' plasma energy is 6.11 eV (6.2 across c and 6.0 along c). The mean ε₁ first rises through zero at 4.79 eV, but with an ε₂ of 6.3 that is too damped to count as a plasmon. The lowest zero that is sharp, or has little loss, is the plasmon at 17.33 eV.", "The mean ε₂ of the transitions between bands is already over 1 at 0.3 eV, the lowest energy that is looked at, so no onset is given. A clear window, in which it stays under 1 just above the plasmon, is looked for only where the plasmon lies under 5 eV.", "The absorption of a small sphere of it in water has no strong, clear peak between 0.5 and 5 eV, but rises to 58 μm² per μm³ by 5 eV. The sphere's plasmon needs ε₁ near −3.5 and a small ε₂.", "From 5.09 eV to 5.55 eV, ε₁ is negative for one polarisation and positive for another, and that is the widest of several such stretches. But to count as hyperbolic it has to be larger in size than ε₂ in both, and no such range is 0.05 eV wide. Within that stretch it comes nearest at 5.24 eV, where ε is 0.75 + 7.2i across c and −0.78 + 7.7i along c.", "The remaining notes are on the crystal's structure and ground state.", "The magnetic order is undecided, since the lowest states are too close to rank with confidence."]}, "run_times": {"this_property": ["r²SCAN single point with independent-particle optics (4 atoms, 3,888 k-points, 972-point k-mesh for the optics, 69 bands, k·p interpolation between the k-points, spin-polarised): 2.6 min on 4 vCPUs (Intel Xeon)."]}}